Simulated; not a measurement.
{"material": "amorphous Zn₃₁Mg₃₀In₂₉Ga₁₀ oxide", "nominal_atomic_percent": {"Ga": 4.56, "In": 13.21, "Mg": 13.67, "O": 54.44, "Zn": 14.12}, "how_its_cells_were_made": "The learned potential PET-MAD-S 1.6 cooled 6 melts of about 101 atoms (starting temperature 3000 to 3400 K) at 67 to 200 K/ps, with its pressure corrected to DFT's, to 45% of their starting temperature, and then to 300 K in a few ps. VASP, in r²SCAN+rVV10 without spin, then relaxed each glass's atoms and volume at 0 K. Springs kept the hot anions from pairing. So fast a quench leaves more disorder than a real glass has, and the composition may really crystallise or unmix.", "cell": "Number 6 of 6. One cell's values scatter about the glass's.", "atoms_in_the_cell": {"Ga": 5, "In": 13, "Mg": 14, "O": 55, "Zn": 14}, "structure": {"method": "A learned potential's quench, last relaxed in r²SCAN+rVV10 by our DFT code.", "cubic_cell_side_angstrom": 10.76, "positions_angstrom": {"Ga": [[0.46, 2.64, 10.58], [3.99, 4.67, 5.07], [3.08, 5.11, 0.25], [5.73, 9.75, 3.33], [6.16, 3.67, 10.2]], "In": [[0.5, 5.51, 8.66], [3.46, 7.18, 2.67], [2.12, 7.69, 5.9], [8.53, 1.33, 9.97], [7.44, 6.53, 8.34], [3.7, 2.24, 1.21], [4.23, 9.54, 0.35], [9.51, 0.0, 2.47], [8.82, 5.68, 0.55], [1.95, 9.91, 2.57], [10.35, 7.58, 3.56], [10.43, 10.24, 5.51], [9.18, 3.42, 2.67]], "Mg": [[5.08, 8.81, 8.32], [0.93, 4.79, 1.82], [7.18, 6.88, 2.96], [5.68, 4.47, 2.4], [0.58, 7.69, 0.61], [7.9, 8.84, 5.38], [4.76, 1.06, 8.85], [2.03, 10.52, 8.38], [3.99, 5.89, 8.02], [9.52, 6.69, 6.25], [5.75, 6.72, 0.25], [2.41, 7.68, 9.58], [5.11, 2.17, 4.41], [6.63, 1.37, 1.72]], "O": [[7.55, 4.84, 7.07], [10.53, 6.43, 1.91], [5.16, 0.24, 4.51], [7.69, 4.86, 2.29], [7.83, 7.42, 1.17], [1.07, 1.06, 9.58], [1.41, 6.01, 10.46], [1.78, 8.14, 3.71], [0.08, 9.43, 1.56], [9.19, 9.23, 3.88], [6.9, 5.37, 10.07], [3.27, 2.99, 4.67], [6.33, 8.29, 4.33], [3.33, 1.0, 7.47], [10.04, 1.29, 0.7], [10.1, 3.97, 0.84], [2.16, 6.65, 7.76], [2.51, 8.3, 0.9], [4.72, 4.05, 0.53], [0.9, 2.32, 6.18], [0.56, 8.63, 9.59], [3.77, 8.86, 6.35], [9.37, 6.29, 9.31], [5.72, 2.74, 8.74], [4.03, 6.3, 9.93], [8.76, 10.03, 9.89], [5.83, 10.51, 7.79], [2.08, 3.39, 0.4], [5.32, 2.48, 2.54], [4.17, 9.28, 2.49], [0.26, 10.36, 7.43], [0.48, 0.38, 3.86], [5.85, 8.52, 10.19], [8.24, 1.57, 2.95], [8.86, 3.46, 4.85], [2.78, 5.34, 2.08], [4.7, 0.8, 0.06], [5.37, 6.47, 2.16], [6.89, 10.2, 1.93], [10.42, 5.09, 6.75], [6.39, 2.15, 5.93], [8.77, 1.87, 7.99], [7.32, 2.52, 0.31], [5.72, 4.53, 4.44], [0.46, 3.67, 3.42], [8.46, 8.05, 7.22], [10.71, 3.46, 8.94], [8.38, 0.0, 5.79], [4.03, 4.28, 6.92], [3.39, 9.37, 9.17], [3.59, 6.44, 4.87], [0.08, 8.0, 5.69], [2.42, 1.11, 2.31], [5.55, 7.04, 7.49], [8.52, 6.61, 4.56]], "Zn": [[5.96, 3.62, 7.06], [9.78, 8.94, 8.43], [7.56, 4.89, 5.01], [7.99, 1.71, 4.9], [4.48, 10.69, 6.25], [7.52, 9.09, 0.33], [0.13, 10.35, 10.52], [2.77, 2.61, 6.62], [1.6, 2.09, 3.82], [7.27, 0.8, 7.2], [9.09, 3.78, 7.64], [0.11, 1.64, 7.82], [10.76, 3.8, 5.33], [5.11, 7.59, 5.64]]}}, "density": {"method": "The volume that VASP's r²SCAN+rVV10 gave after the learned potential's quench.", "known_error": "It was 4% from the measured density (root mean square) in 45 oxide glasses and dense films.", "g_per_cm3": 5.3}, "thermal_conductivity": {"method": "Calculated by the harmonic theory of Allen and Feldman, in r²SCAN+rVV10 without spin, by our plane-wave PAW DFT code. That relaxed the cell's atoms again at its volume, to 0.003 eV/Å, and found its force constants by perturbation theory, at 500 eV and Γ. They were interpolated to 4×4×4 wavevectors, with the long-ranged forces of the Born charges. A mode's diffusivity sums its couplings to the others by the heat flux, and we gave that sum's delta function a Gaussian's standard deviation of 1.1 meV, which is four spacings of the lower half of the modes. The modes have Bose–Einstein statistics, and the structure is frozen at every temperature. Anharmonicity, the long free paths of sound waves, any electrons' heat and a film's interfaces are left out.", "known_error": "It usually reads low, and it failed its check on films. For about 55 bulk oxide glasses at room temperature, it gave a median 0.8 of the measured value, and 0.65 to 1.1 for eight in ten. About a quarter of those were measured as diffusivities, which we multiplied by our own heat capacities. For 19 oxide and nitride films the median was 0.8 too, but that range was 0.5 to 1.6, and it predicted the changes between one laboratory's films no better than assuming none. In–Zn and In–Ga–Zn oxides read 0.45 to 0.75, and no oxide of Hf or Zr could be checked. Other temperatures are nearly unchecked, and the cold values can be much lower still, as Si₃N₄'s was at 100 K.", "at_300_k_w_per_m_k": 0.847, "along_x_y_and_z_at_300_k_w_per_m_k": [0.772, 0.922, 0.846], "by_temperature_w_per_m_k": {"100 K": 0.45, "150 K": 0.61, "200 K": 0.721, "250 K": 0.795, "300 K": 0.847, "400 K": 0.908, "500 K": 0.941, "600 K": 0.96}}, "dielectric_response": {"method": "Perturbation theory in r²SCAN+rVV10 by our DFT code, on a shifted 2×2×2 mesh, with the ions' part from the harmonic modes at Γ. One soft mode can dominate that part in a cell.", "known_error": "These weren't themselves checked against measurements. In 356 oxide cells both constants were a median 2% above those of a method in VASP, whose static constant erred by about 25% against measured oxides. That one was 1.6 to 1.8 times too high for five of nine films with much La or Zr, and only 0.4 to 0.6 of the four highest measured constants, those of Nb₂O₅, SrTa₂O₆, LaLuO₃ and a bismuth borate.", "electronic_dielectric_constant": 3.91, "static_dielectric_constant": 13.4, "mean_born_charges_e": {"Ga": 2.86, "In": 3.1, "Mg": 2.02, "O": -2.03, "Zn": 2.05}}, "notes_on_the_results": {"remarks": ["1 of the 6 melts showed Bragg peaks at first, and ended amorphous only when cooled again, faster."]}, "run_times": ["r²SCAN+rVV10 relaxation, perturbation theory with a field and Allen–Feldman sums in our DFT code (101 atoms): 570 s on 16 vCPUs (AMD EPYC)."]}